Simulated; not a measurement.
{"formula": "VRu2Rh5", "space_group": "Fmm2", "property": "electric field gradients and quadrupole couplings", "method": {"name": "r²SCAN", "program": "dft", "known_error": "In our tests on 74 crystals, 83 quadrupole couplings of various elements lay typically 10% from the measured ones, and within 25% four times in five, though small ones can be far off."}, "notes": ["The gradients are for atoms at rest. Vzz is the tensor's principal value of largest size. A coupling is the size of eQVzz/h, for the isotope's tabulated quadrupole moment Q (Stone, IAEA, INDC(NDS)-0833, 2021). A site's number counts its element's sites in the structure's order."], "caution": "Some of these results are doubtful; see the notes after them.", "structure": {"cell": {"a": 5.378, "b": 8.579, "c": 9.386}, "sites": [["V", "4a", 0, 0, 0], ["Ru", "8c", 0, 0.247, 0.1587], ["Rh", "4a", 0, 0, 0.4971], ["Rh", "8b", 0.25, 0.25, 0.4116], ["Rh", "8d", 0.2506, 0, 0.2438]], "relaxed_in": "r²SCAN", "starting_structure": "a calculated one from the Alexandria database"}, "values": {"sites": {"V": {"Vzz_1e21_V_per_m2": -2.78, "asymmetry": 0.4, "Vzz_axis": "along b", "isotope": "51V", "quadrupole_coupling_size_MHz": 3.49, "highest_NQR_line_MHz": 0.736}, "Ru": {"Vzz_1e21_V_per_m2": -1.85, "asymmetry": 0.0, "isotope": "101Ru", "quadrupole_coupling_size_MHz": 20.6, "highest_NQR_line_MHz": 6.18}, "Rh1": {"Vzz_1e21_V_per_m2": 1.41, "asymmetry": 0.58}, "Rh2": {"Vzz_1e21_V_per_m2": -1.15, "asymmetry": 0.7}, "Rh3": {"Vzz_1e21_V_per_m2": 0.79, "asymmetry": 0.88}}}, "ground_state": {"method": "r²SCAN", "program": "dft", "energy_above_hull_meV_per_atom": 52, "magnetic_order": "none"}, "notes_on_the_results": {"notes": ["By Löwdin's projections, V's d orbitals hold 3.79 electrons, and dxy + dx²−y² − (dxz + dyz)/2 − dz² is −0.13, with z along the axis of Vzz. These counts move charge from anions to cations, so they compare only between sites with like neighbours, and to about 0.03 electron. A positive imbalance makes Vzz more positive, but uneven p orbitals, which aren't counted, often outweigh it.", "At Ru, Rh1, Rh2 and Rh3, a coarser mesh of k-points may change the gradient by up to a quarter, or by 0.04 × 10²¹ V/m² where it is small.", "Where the asymmetry is near 1, Vzz's sign and axis say little."]}, "run_times": {"this_property": ["r²SCAN single point with electric field gradients, 2 runs (8 atoms): 26 s (2,000 k-points) and 38 s (16×16×16 k-mesh) on 16 vCPUs (AMD EPYC).", "r²SCAN single point (8 atoms, 864 k-points): 80 s on 4 vCPUs (Intel Xeon).", "Together these used 22 vCPU-minutes."]}}